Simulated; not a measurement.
{"formula": "Sc5Rh6Zn", "space_group": "Immm", "property": "plasma frequency and Fermi velocity", "method": {"name": "r²SCAN", "program": "The DFT code and BoltzTraP2 26.3.1", "known_error": "In our tests on 28 metals, its plasma frequencies missed the measured ones by 13% in the median and were mostly too high, most of all in the magnets Fe and FeSn, at 1.7 and 2.6 times the measured."}, "notes": ["BoltzTraP2 interpolated the bands from 1178 irreducible k-points. The sums over the Fermi surface are at 300 K, without spin–orbit coupling. The plasma frequency is Drude's, unscreened. All electrons are taken to have one mean free path λ, which isn't calculated. Correlations that make electrons heavier are left out."], "structure": {"cell": {"a": 4.474, "b": 6.371, "c": 13.4}, "sites": [["Sc", "2a", 0, 0, 0], ["Sc", "4i", 0, 0, 0.3431], ["Sc", "4j", 0.5, 0, 0.1699], ["Rh", "4h", 0, 0.2541, 0.5], ["Rh", "8l", 0, 0.2499, 0.166], ["Zn", "2d", 0.5, 0, 0.5]], "relaxed_in": "r²SCAN", "starting_structure": "a calculated one from the Alexandria database"}, "values": {"plasma_frequency_eV": 4.05, "rms_fermi_velocity_1e5_m_per_s": 5.94, "resistivity_times_mean_free_path_1e-16_ohm_m2": 19.4, "lowest_plasma_frequency_eV": 3.72, "highest_plasma_frequency_eV": 4.46, "resistivity_times_mean_free_path_along_best_axis_1e-16_ohm_m2": 17.1, "resistivity_times_mean_free_path_along_worst_axis_1e-16_ohm_m2": 21.1}, "ground_state": {"method": "r²SCAN", "program": "dft", "energy_above_hull_meV_per_atom": 5, "magnetic_order": "none"}, "notes_on_the_results": {"notes": ["The plasma frequency is 4.46 eV along b, 3.92 along a and 3.72 along c, with a root mean square of 4.05. On their own k-mesh, these sums have 0.28 states per eV and atom at the Fermi level.", "The resistivity times λ is 17.1 × 10⁻¹⁶ Ω m² along b, 20.6 along a and 21.1 along c, with a harmonic mean of 19.4."]}, "run_times": {"this_property": ["r²SCAN single point with band energies, 8 runs (12 atoms, 243 k-points): from 10 s (bands at 77 k-points) to 24 s (bands at 320 k-points) on 16 vCPUs, summing to 2.6 min.", "BoltzTraP2, band interpolation and Boltzmann transport, 4 runs (12 atoms, 7 bands): from 7 s (77 irreducible k-points) to 13 s (1,178 irreducible k-points) on 4 vCPUs (AMD EPYC), summing to 35 s.", "Together these used 44 vCPU-minutes."]}}